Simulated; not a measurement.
{"step": "CH3CH* → CH3* + CH*", "face": "TiN(100)", "about": "Part of a network of reactions for the thermal atomic layer deposition of TiN on itself. The slab was cut from the crystal at rev-vdW-DF2's lattice (a = 4.230 Å), and is 6.4 Å thick, with its lowest 50% of atoms held and N and Ti outermost. In rev-vdW-DF2 it had the lowest surface energy of 6 endings with the film's own formula, of 6 low-index faces that aren't polar, each in its smallest cell. In rev-vdW-DF2's tests of this slab with Cl, CO and an adatom, a finer k-mesh than the energies' moved an energy of adsorption by up to 0.03 eV (1.4%), a wider cell (where the site was the same) by 0.010 eV (0.5%), and more held layers by 0.12 eV (6.2%), where the percentages are of those energies' mean size. Its low work function can bring the program's warning of density in the vacuum, but 7.5 Å more vacuum moved the energies of NH₃, NH₂ and Br by under 0.001 eV (0.1% of their binding). Vibrations are taken on a rigid slab, so by the reduced mass the stretch of a bond to one of its N, other than H's, can be a quarter or more too low.", "method": "Plane-wave PAW DFT in our DFT code. rev-vdW-DF2 made the structures and vibrations, from starts that learned potentials proposed, and r²SCAN+rVV10, optB88-vdW and RPBE are single points on those structures. optB88-vdW is close kin to rev-vdW-DF2, so their agreement shows little, and RPBE has no dispersion, so it binds large fragments too weakly. A star marks what is adsorbed. Each fragment is alone in its cell on a clean face, where a film that grows is crowded and rough. Energies are electronic, with no zero-point energy unless they say so. The slab is Ti48N48, with its lowest 48 atoms held, in a cell of 1.07 nm² by 22.5 Å, with a dipole correction. Its k-mesh is 2×2 shifted for structures and 3×3 for energies, which are extrapolated from a Gaussian smearing of 0.2 eV. Each energy had a search for lower electronic states. rev-vdW-DF2's also tested for a magnet, and the other methods have spin only where it found one. Wavenumbers are with the slab held still, so by the reduced mass the stretch of a bond to one of its atoms is too low, by up to about half where that atom is much the lighter. Reactants and products are each at their lowest found, and apart, from runs that aren't among those timed here. Atoms count as bonded within 1.22 times the sum of their covalent radii plus 0.1 Å, and hollows of different stacking aren't told apart.", "search": "The learned potential PET-MAD began 18 scans and 40 guesses with the bonds half made, and refined the lowest, which it also tried at 24 other places. Another learned potential climbed from 32 copies of the lowest tops. DFT tried 1 of the lowest paths, and a lower one may exist. Moves between sites and conformers are taken to be faster than the step. One calculator jumped between all these structures, which is the likely cause of any warning on its trajectory's energy.", "known_errors": ["Against 15 barriers of small molecules on Ru, Rh, Ir and NiAl, derived from measurements (three are those of functionals that match molecular beams, one of them RPBE), the mean absolute error was 0.41 eV (46% of the mean size) in rev-vdW-DF2, 0.50 (55%) in r²SCAN+rVV10, 0.35 (39%) in optB88-vdW and 0.16 (18%) in RPBE. On average rev-vdW-DF2 put the 7 from the gas 0.56 eV (77%) too low, the 5 splittings on the surface 0.29 eV (31%) too low and the 3 recombinations 0.28 eV (22%) too high. In rev-vdW-DF2, 29 differences between them of over 0.2 eV (0.87 on average) were 58% off, and 86% had the right sign. So rev-vdW-DF2 missed our pass mark (0.2 eV and 25%, with differences under 50% off and 85% right in sign). RPBE met it. Trends between faces are barely tested. No measured case had a halogen, a precursor or a large ligand, or was on Mo or a silicide.", "A random 162 steps were searched again on PET-MAD alone, about three times as hard and from another seed. In rev-vdW-DF2 its top was over 0.1 eV lower (about 14% of a typical barrier) in 24, and that much higher in 11. Only 10 of the lower ones were converged saddles that lead to the products, and those were at most 0.5 eV lower.", "As a test of the program alone, VASP made r²SCAN+rVV10 single points on the same structures for 1099 steps of smaller fragments without spin. Its barriers differed from our DFT code's by a mean 0.004 eV (0.6% of their mean size), and by at most 0.03."], "outcome": "The top is a saddle that was converged on DFT's forces, with a negative curvature along its mode. DFT relaxations from its two sides gave the structures before and after it. Those could stop at 0.05 eV/Å, so either may be a shelf and no true minimum.", "top_above_the_reactants_eV": {"rev-vdW-DF2": 1.34, "r²SCAN+rVV10": 1.37, "optB88-vdW": 1.31, "RPBE": 1.34, "range": "0.06 eV, 4% of their mean size (0.06 eV without RPBE)"}, "reaction_energy_eV": {"rev-vdW-DF2": 0.65, "r²SCAN+rVV10": 0.47, "optB88-vdW": 0.56, "RPBE": 0.54, "range": "0.18 eV, 32% of their mean size (0.18 eV without RPBE)", "signs": "agree"}, "rates": {"about": "By transition-state theory, at kT/h over the highest in free energy of the top and the two sides, with no tunnelling, diffusion or count of equivalent paths. Where two fragments meet, a constant is per site, and is to be multiplied by both coverages. The adsorbate's atoms vibrate harmonically on a rigid slab, with imaginary modes and those under 50 cm⁻¹ raised to that, which understates the entropy of what is loosely bound.", "°C": [200, 300, 400], "forward": {"rev-vdW-DF2_zero_point_change_to_the_top_eV": -0.09, "rev-vdW-DF2_prefactor_over_the_top_at_300_°C_per_s": "1.1e+13", "log10_rate_constant_per_s": {"rev-vdW-DF2": [-0.4, 2.0, 3.8], "r²SCAN+rVV10": [-0.7, 1.8, 3.5], "optB88-vdW": [0.0, 2.3, 4.0], "RPBE": [-0.4, 2.0, 3.8], "range": [0.7, 0.5, 0.5], "range_without_RPBE": [0.7, 0.5, 0.5]}}, "backward": {"rev-vdW-DF2_zero_point_change_to_the_top_eV": 0.05, "rev-vdW-DF2_prefactor_over_the_top_at_300_°C_per_s": "8.5e+11", "log10_rate_constant_per_s": {"rev-vdW-DF2": [4.1, 5.5, 6.4], "r²SCAN+rVV10": [1.8, 3.6, 4.8], "optB88-vdW": [3.5, 4.9, 5.9], "RPBE": [2.9, 4.5, 5.5], "range": [2.3, 1.9, 1.6], "range_without_RPBE": [2.3, 1.9, 1.6]}}}, "in_rev-vdW-DF2": {"apart": {"CH3CH*": "C to 1 N and 2 Ti", "CH3*": "C to 1 Ti", "CH*": "C to 1 N and 2 Ti"}, "along_the_path": {"before": {"eV_against_the_top_on_the_structures_mesh": -1.34, "parting_C1–C3_Å": 1.52, "bonded": "C to 1 N and 2 Ti"}, "top": {"eV_against_the_top_on_the_structures_mesh": 0.0, "parting_C1–C3_Å": 2.24, "bonded": "C to 1 N and 2 Ti; C to 1 Ti"}, "after": {"eV_against_the_top_on_the_structures_mesh": -0.51, "parting_C1–C3_Å": 3.2, "bonded": "C to 1 N and 2 Ti; C to 1 Ti"}}, "at_the_top": {"bonds_to_the_slab_Å": {"C1–N(s)": [1.38], "C1–Ti(s)": [2.12, 2.41], "C3–Ti(s)": [2.36]}, "own_bonds_Å": {"C1–H2": 1.1, "C3–H4": 1.09, "C3–H5": 1.1, "C3–H6": 1.1}, "bader_charge_e": -0.29, "bader_charges_e": {"C1": 0.02, "H2": 0.02, "C3": -0.3, "H4": 0.0, "H5": -0.01, "H6": -0.02}, "work_function_eV": {"clean": 3.17, "with_it": 3.42}, "d_band_centre_of_the_bonded_atoms_when_clean_eV": 0.79, "largest_move_of_a_slab_atom_Å": 0.16, "wavenumbers_cm-1": "314i 117 190 255 323 416 547 674 820 894 1076 1083 1388 1403 2912 2940 3018 3067", "structure_Å": "C1 0.00 0.00 1.25; H2 0.55 -0.34 2.15; C3 0.14 1.95 2.35; H4 -0.68 1.56 2.96; H5 0.02 3.05 2.26; H6 1.11 1.74 2.81; Ti(s) -1.59 -0.48 -0.06; Ti(s) 0.12 2.05 -0.01; N(s) 0.65 -0.07 0.03"}}, "run_times": ["a search for a fragment's poses with the learned potential PET-MAD (102 atoms): 157 s on 16 vCPUs (AMD EPYC).", "a search for a step's saddles with the learned potential PET-MAD (102 atoms): 1,229 s on 16 vCPUs (Intel Xeon).", "rev-vdW-DF2 search for a saddle and its ends in our DFT code, with the learned potential PET-MAD choosing the steps (102 atoms): 1,890 s on 16 vCPUs (Intel Xeon).", "rev-vdW-DF2 relaxation of a slab in our DFT code (96 atoms): 72 s on 16 vCPUs (Intel Xeon).", "rev-vdW-DF2 single point on a slab in our DFT code, with a search for lower electronic states, 3 runs (96 to 102 atoms): 50 to 500 s each on 16 vCPUs (AMD EPYC, Intel Xeon).", "r²SCAN+rVV10 single point on a slab in our DFT code, with a search for lower electronic states, 2 runs (96 to 102 atoms): 131 to 329 s each on 16 vCPUs (AMD EPYC, Intel Xeon).", "optB88-vdW single point on a slab in our DFT code, with a search for lower electronic states, 2 runs (96 to 102 atoms): 50 to 105 s each on 16 vCPUs (AMD EPYC, Intel Xeon).", "RPBE single point on a slab in our DFT code, with a search for lower electronic states, 2 runs (96 to 102 atoms): 47 to 128 s each on 16 vCPUs (Intel Xeon).", "searches for saddles and their ends with a learned potential, and not DFT (102 atoms): 20 s on one shared H100.", "rev-vdW-DF2 force constants of an adsorbate by finite differences in our DFT code (102 atoms): 1,308 s on 16 vCPUs (Intel Xeon)."]}